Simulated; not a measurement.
{"formula": "PdRh2Se4", "space_group": "C2/m", "property": "electric field gradients and quadrupole couplings", "method": {"name": "r²SCAN", "program": "dft", "known_error": "In our tests on 74 crystals, 83 quadrupole couplings of various elements lay typically 10% from the measured ones, and within 25% four times in five, though small ones can be far off."}, "notes": ["The gradients are for atoms at rest. Vzz is the tensor's principal value of largest size. A site's number counts its element's sites in the structure's order."], "caution": "Some of these results are doubtful; see the notes after them.", "structure": {"cell": {"a": 12.912, "b": 3.702, "c": 6.385, "beta": 117.83}, "sites": [["Pd", "2a", 0, 0, 0], ["Rh", "4i", 0.2624, 0, 0.2801], ["Se", "4i", 0.1273, 0, 0.4598], ["Se", "4i", 0.3594, 0, 0.0158]], "relaxed_in": "r²SCAN", "starting_structure": "a calculated one from the Alexandria database"}, "values": {"sites": {"Pd": {"Vzz_1e21_V_per_m2": null}, "Rh": {"Vzz_1e21_V_per_m2": 1.86, "asymmetry": 0.61, "Vzz_axis": "at 61° to its shortest bond (to Se)"}, "Se1": {"Vzz_1e21_V_per_m2": 9.49, "asymmetry": 0.0}, "Se2": {"Vzz_1e21_V_per_m2": -11.3, "asymmetry": 0.19}}}, "ground_state": {"method": "r²SCAN", "program": "dft", "energy_above_hull_meV_per_atom": 46, "magnetic_order": "none"}, "notes_on_the_results": {"notes": ["In 10²¹ V/m², Vzz comes out as −2.55 (asymmetry 0.16) at Pd. That isn't given as a value, since it's what is left of large parts that cancel, on which our codes have disagreed.", "By Löwdin's projections, Rh's d orbitals hold 8.19 electrons, and dxy + dx²−y² − (dxz + dyz)/2 − dz² is −0.01, with z along the axis of Vzz. These counts move charge from anions to cations, so they compare only between sites with like neighbours, and to about 0.03 electron. A positive imbalance makes Vzz more positive, but uneven p orbitals, which aren't counted, often outweigh it.", "At Se1 and Se2, a coarser mesh of k-points may change the gradient by up to a quarter, or by 0.04 × 10²¹ V/m² where it is small."]}, "run_times": {"this_property": ["r²SCAN single point with electric field gradients, 2 runs (7 atoms): 19 s (1,536 k-points) and 31 s (3,072 k-points) on 16 vCPUs (AMD EPYC).", "r²SCAN single point (7 atoms, 784 k-points): 19 s on 16 vCPUs (AMD EPYC).", "Together these used 18 vCPU-minutes."]}}